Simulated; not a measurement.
{"material": "amorphous Sr₀.₆B₀.₄O₀.₇₃N₀.₃₁ on GaSb", "family": "amorphous insulators on silicon, germanium and other cubic channels", "design": {"channel": "GaSb", "host": "Sr", "guest": "B", "share": 0.4, "nitrogen": 0.3}, "what": "one cell of amorphous Sr₀.₆B₀.₄O₀.₇₃N₀.₃₁", "formula": "Sr34B23N17O43", "method": "Quenched from the melt with the learned potential PET-MAD, which also gave the vibrations, and relaxed with its cell in r²SCAN (our DFT code). The gap with vibrations is from one snapshot, so its difference from the gap at rest is noisy. A gap is at Γ. It passes over one filled level for every 20 anions, and up to as many empty ones that are spread over fewer than ten atoms. The optical permittivity is from r²SCAN in VASP.", "check_against_measurements": {"summary": "This method failed its check, against internal photoemission from one group on 12 channels and photoemission from seven groups on silicon. Between channels, a change in the insulator's conduction edge over the channel's valence edge was 0.68 eV off (root mean square), where 0.5 was allowed and predicting no change gives 0.70. A change of insulator was 0.69 eV off for electrons, against 0.64, and 0.87 for holes, against 0.92. Without silica, both were about twice as far off as predicting no change. Against internal photoemission, the conduction edges of insulators other than silica lay 0.5 eV too low on silicon, on average, and 0.5 eV too high on germanium. Barriers for holes were 0.7 eV too high on average, and Al₂O₃'s and HfO₂'s on silicon 0.9 to 2.3 eV too high. Nine of the alloy channels weren't compared, SiGe among them. The channel's gap, which the barrier for electrons subtracts, is unchecked, as are the density, the permittivity and the bonds.", "properties": {}}, "caveats": ["By our own rule, a cell is partly crystallised if its cations' strongest Bragg peak is over half a perfect crystal's. Glassy ones have 0.15 to 0.4 of it, and some lie between.", "The hybrid's gaps of these glasses can miss those of real films by about 2 eV either way. Silica's is 9.9 eV against a measured 8.9 (Afanas'ev and Stesmans, 2000)."], "quench_ps": 13.8, "partly_crystallised": false, "density_g_cm3": 3.651, "optical_permittivity_zz": 3.079, "gap_ev": {"r2scan": 2.704, "hse06": 3.492, "dielectric_dependent_pbe0": 4.781, "dielectric_dependent_pbe0_with_vibrations": 4.855}, "cations": {"B": {"anions_around": 2.609, "median_bond_angstrom": 1.369}, "Sr": {"anions_around": 5.941, "median_bond_angstrom": 2.573}}, "largest_force_left_ev_angstrom": 0.055, "structure_from_learned_potential": {"lattice_angstrom": [[12.403, 0.0, 0.0], [0.0, 12.403, 0.0], [0.0, 0.0, 12.403]], "sites_fractional": [["O", 0.3163, 0.2688, 0.0461], ["B", 0.3533, 0.7777, 0.634], ["Sr", 0.9555, 0.5514, 0.6743], ["O", 0.0052, 0.7391, 0.6254], ["B", 0.8262, 0.4938, 0.4536], ["O", 0.4011, 0.6135, 0.9528], ["Sr", 0.3013, 0.2563, 0.4433], ["Sr", 0.6657, 0.2771, 0.9657], ["Sr", 0.9554, 0.4256, 0.9643], ["Sr", 0.4616, 0.7803, 0.8662], ["O", 0.2048, 0.9645, 0.2635], ["B", 0.4411, 0.4249, 0.3385], ["O", 0.5945, 0.9485, 0.9769], ["Sr", 0.3941, 0.6828, 0.134], ["O", 0.4988, 0.2112, 0.4526], ["O", 0.2445, 0.4321, 0.7835], ["B", 0.2926, 0.0265, 0.2958], ["Sr", 0.6225, 0.5001, 0.6046], ["N", 0.7631, 0.4417, 0.908], ["Sr", 0.051, 0.4035, 0.4048], ["N", 0.3867, 0.84, 0.552], ["N", 0.7941, 0.4375, 0.695], ["N", 0.1449, 0.2315, 0.31], ["Sr", 0.8187, 0.7352, 0.5232], ["O", 0.7529, 0.9211, 0.5126], ["Sr", 0.6744, 0.5837, 0.0188], ["O", 0.4621, 0.794, 0.2893], ["N", 0.7969, 0.1125, 0.4738], ["Sr", 0.4526, 0.2382, 0.1755], ["O", 0.6269, 0.3069, 0.5611], ["Sr", 0.6372, 0.9567, 0.7699], ["Sr", 0.129, 0.2729, 0.6719], ["O", 0.3578, 0.0734, 0.2186], ["O", 0.1895, 0.3901, 0.5386], ["O", 0.7719, 0.7519, 0.3287], ["N", 0.7383, 0.0856, 0.9965], ["Sr", 0.8946, 0.5985, 0.2387], ["B", 0.2764, 0.9258, 0.9826], ["Sr", 0.1278, 0.0368, 0.4818], ["O", 0.4575, 0.2539, 0.6342], ["Sr", 0.8572, 0.9479, 0.3375], ["Sr", 0.2937, 0.8059, 0.3731], ["B", 0.0478, 0.7785, 0.3742], ["B", 0.531, 0.2591, 0.5467], ["O", 0.0894, 0.5301, 0.2558], ["B", 0.4809, 0.3185, 0.7284], ["B", 0.7406, 0.7198, 0.7969], ["Sr", 0.4952, 0.9348, 0.1584], ["O", 0.7433, 0.4798, 0.1824], ["O", 0.4726, 0.4274, 0.7178], ["Sr", 0.227, 0.6668, 0.8954], ["N", 0.2184, 0.0092, 0.9447], ["B", 0.6281, 0.0501, 0.0084], ["O", 0.7214, 0.725, 0.1469], ["O", 0.2412, 0.6469, 0.2359], ["Sr", 0.9606, 0.8551, 0.7854], ["B", 0.975, 0.3296, 0.1675], ["O", 0.5499, 0.1176, 0.0533], ["N", 0.0296, 0.8438, 0.4569], ["O", 0.5383, 0.4019, 0.2707], ["O", 0.4435, 0.9829, 0.7702], ["B", 0.9066, 0.1512, 0.4611], ["B", 0.7909, 0.3817, 0.1954], ["O", 0.0803, 0.9142, 0.6345], ["B", 0.5396, 0.4509, 0.1629], ["B", 0.7933, 0.0787, 0.8914], ["N", 0.6621, 0.7429, 0.8625], ["O", 0.5017, 0.2689, 0.8242], ["O", 0.6483, 0.0561, 0.5989], ["Sr", 0.5702, 0.8304, 0.4508], ["Sr", 0.2478, 0.954, 0.7393], ["O", 0.6907, 0.8981, 0.2296], ["Sr", 0.4039, 0.1171, 0.9084], ["N", 0.0378, 0.7586, 0.9451], ["Sr", 0.6213, 0.5883, 0.3326], ["B", 0.1535, 0.4449, 0.8441], ["N", 0.9153, 0.5468, 0.4713], ["Sr", 0.2089, 0.4058, 0.1477], ["Sr", 0.4288, 0.0506, 0.5773], ["O", 0.9647, 0.2048, 0.5413], ["O", 0.3504, 0.3816, 0.294], ["B", 0.7761, 0.4407, 0.8013], ["N", 0.3133, 0.7242, 0.7197], ["B", 0.9779, 0.6839, 0.9894], ["B", 0.7244, 0.7917, 0.2347], ["O", 0.8, 0.1696, 0.831], ["B", 0.0424, 0.8282, 0.5755], ["N", 0.0304, 0.2782, 0.0926], ["B", 0.137, 0.6286, 0.2597], ["O", 0.7403, 0.2839, 0.1794], ["O", 0.2365, 0.1176, 0.6213], ["N", 0.0682, 0.7247, 0.2855], ["O", 0.8261, 0.978, 0.8522], ["Sr", 0.3958, 0.4245, 0.9199], ["O", 0.9195, 0.6119, 0.0365], ["O", 0.8232, 0.7089, 0.7335], ["Sr", 0.0983, 0.8673, 0.1232], ["O", 0.3136, 0.0355, 0.4044], ["O", 0.6398, 0.6674, 0.5113], ["O", 0.737, 0.4471, 0.4285], ["N", 0.9586, 0.1335, 0.3539], ["Sr", 0.3212, 0.5105, 0.6166], ["O", 0.9302, 0.9522, 0.1489], ["N", 0.3315, 0.8417, 0.0219], ["B", 0.7329, 0.0305, 0.5306], ["O", 0.4559, 0.4765, 0.4321], ["O", 0.5376, 0.3894, 0.0731], ["B", 0.0523, 0.1838, 0.3266], ["O", 0.5326, 0.5589, 0.1622], ["Sr", 0.1893, 0.1368, 0.1083], ["O", 0.1585, 0.4815, 0.95], ["Sr", 0.6785, 0.2649, 0.3746], ["Sr", 0.8758, 0.1352, 0.1384], ["Sr", 0.7835, 0.8782, 0.031], ["Sr", 0.7862, 0.2345, 0.6514], ["O", 0.0534, 0.4247, 0.7962], ["N", 0.906, 0.3823, 0.2321]]}, "structure_after_r2scan": {"lattice_angstrom": [[12.47, 0.227, -0.332], [0.227, 12.54, -0.227], [-0.332, -0.227, 12.097]], "sites_fractional": [["O", 0.3133, 0.2706, 0.0416], ["B", 0.3625, 0.7798, 0.6288], ["Sr", 0.9679, 0.5549, 0.6773], ["O", 0.0127, 0.7414, 0.6195], ["B", 0.8316, 0.4839, 0.4575], ["O", 0.4336, 0.618, 0.9496], ["Sr", 0.302, 0.2494, 0.4418], ["Sr", 0.6628, 0.2735, 0.9728], ["Sr", 0.9535, 0.4271, 0.9541], ["Sr", 0.4717, 0.7881, 0.8674], ["O", 0.2078, 0.968, 0.2489], ["B", 0.4418, 0.4237, 0.3479], ["O", 0.5877, 0.9423, 0.9795], ["Sr", 0.397, 0.6901, 0.1357], ["O", 0.5039, 0.2137, 0.4368], ["O", 0.2428, 0.487, 0.7851], ["B", 0.2874, 0.031, 0.2968], ["Sr", 0.6255, 0.4988, 0.6098], ["N", 0.7485, 0.4365, 0.912], ["Sr", 0.061, 0.4118, 0.3923], ["N", 0.3959, 0.8423, 0.5512], ["N", 0.8116, 0.4416, 0.705], ["N", 0.1241, 0.2152, 0.3305], ["Sr", 0.8255, 0.7277, 0.5228], ["O", 0.7689, 0.9119, 0.5268], ["Sr", 0.6426, 0.5804, 0.0113], ["O", 0.4581, 0.8056, 0.2906], ["N", 0.7899, 0.1022, 0.4915], ["Sr", 0.4504, 0.2379, 0.1814], ["O", 0.6298, 0.2997, 0.5665], ["Sr", 0.6354, 0.9441, 0.7625], ["Sr", 0.1226, 0.2715, 0.6656], ["O", 0.3508, 0.0877, 0.2314], ["O", 0.1932, 0.3868, 0.5399], ["O", 0.7693, 0.7457, 0.3257], ["N", 0.7265, 0.0795, 0.9988], ["Sr", 0.894, 0.6008, 0.2283], ["B", 0.2768, 0.9282, 0.9818], ["Sr", 0.1207, 0.0401, 0.4875], ["O", 0.4577, 0.2539, 0.6216], ["Sr", 0.8526, 0.944, 0.3398], ["Sr", 0.2929, 0.8186, 0.3716], ["B", 0.0504, 0.7812, 0.366], ["B", 0.5344, 0.2563, 0.5383], ["O", 0.0926, 0.5349, 0.251], ["B", 0.4786, 0.317, 0.722], ["B", 0.7521, 0.7166, 0.7958], ["Sr", 0.4869, 0.9412, 0.1607], ["O", 0.7374, 0.4828, 0.1916], ["O", 0.4712, 0.4251, 0.7154], ["Sr", 0.2427, 0.6718, 0.8868], ["N", 0.2198, 0.0134, 0.9446], ["B", 0.6199, 0.0439, 0.0117], ["O", 0.7014, 0.7241, 0.1396], ["O", 0.236, 0.6448, 0.2081], ["Sr", 0.9621, 0.8616, 0.7827], ["B", 0.9789, 0.3332, 0.1561], ["O", 0.543, 0.1128, 0.0594], ["N", 0.034, 0.8471, 0.4521], ["O", 0.5354, 0.3974, 0.2785], ["O", 0.4457, 0.9854, 0.7719], ["B", 0.8945, 0.1413, 0.4752], ["B", 0.792, 0.3865, 0.1944], ["O", 0.0816, 0.9153, 0.638], ["B", 0.5319, 0.4457, 0.1707], ["B", 0.7869, 0.0716, 0.8976], ["N", 0.6702, 0.7401, 0.8557], ["O", 0.4951, 0.2677, 0.8203], ["O", 0.6309, 0.0315, 0.5826], ["Sr", 0.5756, 0.8329, 0.4565], ["Sr", 0.2519, 0.9513, 0.7393], ["O", 0.6827, 0.8952, 0.2347], ["Sr", 0.3976, 0.1253, 0.9052], ["N", 0.0485, 0.7527, 0.9341], ["Sr", 0.6295, 0.5813, 0.3381], ["B", 0.1584, 0.4638, 0.8469], ["N", 0.9184, 0.5395, 0.4686], ["Sr", 0.2168, 0.4228, 0.1366], ["Sr", 0.4271, 0.0507, 0.5818], ["O", 0.9617, 0.185, 0.5601], ["O", 0.3488, 0.3821, 0.3025], ["B", 0.775, 0.442, 0.8071], ["N", 0.3229, 0.7288, 0.7126], ["B", 0.9905, 0.6826, 0.9791], ["B", 0.7137, 0.7881, 0.233], ["O", 0.8066, 0.1643, 0.8486], ["B", 0.0461, 0.8302, 0.5732], ["N", 0.0363, 0.2822, 0.0816], ["B", 0.1372, 0.6315, 0.2442], ["O", 0.7455, 0.2883, 0.1792], ["O", 0.2372, 0.1172, 0.6313], ["N", 0.071, 0.7281, 0.2737], ["O", 0.8169, 0.9715, 0.8529], ["Sr", 0.4006, 0.4309, 0.9143], ["O", 0.9323, 0.6173, 0.0275], ["O", 0.837, 0.7068, 0.7381], ["Sr", 0.0948, 0.8681, 0.1162], ["O", 0.3041, 0.0321, 0.4101], ["O", 0.6474, 0.6657, 0.5185], ["O", 0.7427, 0.4357, 0.4402], ["N", 0.9311, 0.1385, 0.3592], ["Sr", 0.3223, 0.5177, 0.61], ["O", 0.9229, 0.9486, 0.1487], ["N", 0.3326, 0.8412, 0.0156], ["B", 0.7304, 0.0175, 0.5361], ["O", 0.4606, 0.4787, 0.4435], ["O", 0.5313, 0.385, 0.0763], ["B", 0.0276, 0.1815, 0.34], ["O", 0.5184, 0.5522, 0.1741], ["Sr", 0.1882, 0.1445, 0.1067], ["O", 0.1636, 0.4931, 0.9579], ["Sr", 0.6871, 0.2583, 0.3748], ["Sr", 0.8791, 0.1357, 0.1335], ["Sr", 0.7733, 0.8694, 0.0286], ["Sr", 0.7938, 0.2368, 0.6684], ["O", 0.0665, 0.4206, 0.7967], ["N", 0.9101, 0.3909, 0.2175]]}, "run_times": ["r²SCAN and HSE06 on the channel's crystal in our DFT code (8 atoms): 64 s on 16 vCPUs (AMD EPYC).", "melt, quench and vibrations of the glass with PET-MAD, 6 runs (117 atoms): 957 to 3,078 s each on 4 vCPUs (AMD EPYC, Intel Xeon).", "r²SCAN relaxation of the glass in our DFT code, 6 runs (117 atoms): 251 to 1,300 s each on 16 vCPUs (AMD EPYC, Intel Xeon).", "levels of the glass in our DFT code, once with HSE06 and twice with dielectric-dependent PBE0, 6 runs (117 atoms): 230 to 487 s each on 16 vCPUs (AMD EPYC, Intel Xeon).", "melt and quench of the insulator on the channel with PET-MAD, 10 runs (272 atoms): 615 to 1,948 s each on 16 vCPUs (AMD EPYC, Intel Xeon).", "r²SCAN relaxation of the stack in our DFT code, 10 runs (272 atoms): 519 to 1,166 s each on 16 vCPUs (AMD EPYC, Intel Xeon)."]}